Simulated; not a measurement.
{"formula": "ScOF", "space_group": "P2_1/c", "property": "Bader charges", "method": {"name": "r²SCAN, with Bader's analysis of the density", "program": "our DFT code", "known_error": "In our tests on over 100 crystals, our DFT code's and VASP's mean charges of an element differed by 0.01 e in the median, and by about 0.3 e at most, in perchlorates, where our DFT code's match a calculation with all the electrons."}, "notes": ["A Bader charge is not an oxidation state: in a salt it's usually smaller, and in an alloy it also counts how the atoms share the space.", "Our own script averages the atoms' charges, and gives any maximum of the density on a bond between two like atoms of a non-metal or metalloid to those atoms.", "The remaining notes are on the crystal's structure and ground state.", "The gap in r²SCAN is typically 20 to 30% too narrow, by our tests."], "values": {"mean_charges_e": {"Sc": 2.14, "O": -1.32, "F": -0.82}, "mean_basin_volumes_Å3": {"Sc": 8.6, "O": 14.5, "F": 13.8}}, "structure": {"cell": {"a": 5.267, "b": 4.923, "c": 5.695, "beta": 91.49}, "sites": [["Sc", "4e", 0.2169, 0.0096, 0.325], ["O", "4e", 0.0785, 0.2277, 0.595], ["F", "4e", 0.4266, 0.7225, 0.1176]], "relaxed_in": "r²SCAN", "starting_structure": "a calculated one from the Materials Project"}, "ground_state": {"method": "r²SCAN", "program": "our DFT code", "energy_above_hull_meV_per_atom": 70, "magnetic_order": "none"}, "notes_on_the_results": {"notes": ["The remaining notes are on the crystal's structure and ground state.", "The crystal lies 70 meV per atom above another structure of this formula, one from the Materials Project in space group P2_1/c too but with its atoms arranged differently."]}, "run_times": {"this_property": ["Our DFT code, r²SCAN single point with Bader charges (12 atoms, 250 k-points): 17 s on 4 vCPUs (AMD EPYC)."]}}